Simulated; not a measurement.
{"formula": "Ba3SiS5", "space_group": "Pnma", "property": "electric field gradients and quadrupole couplings", "method": {"name": "r²SCAN+rVV10", "program": "dft", "known_error": "In our tests on 74 crystals, 83 quadrupole couplings of various elements lay typically 10% from the measured ones, and within 25% four times in five, though small ones can be far off."}, "notes": ["The gradients are for atoms at rest. Vzz is the tensor's principal value of largest size. A coupling is the size of eQVzz/h, for the isotope's tabulated quadrupole moment Q (Stone, IAEA, INDC(NDS)-0833, 2021). A site's number counts its element's sites in the structure's order.", "The remaining notes are on the crystal's structure and ground state.", "The gap in r²SCAN+rVV10 is typically 20 to 30% too narrow, by our tests."], "caution": "Some of these results are doubtful; see the notes after them.", "structure": {"cell": {"a": 11.941, "b": 9.478, "c": 8.545}, "sites": [["Ba", "4c", 0.0225, 0.25, 0.1128], ["Ba", "8d", 0.1815, 0.0193, 0.5763], ["Si", "4c", 0.4024, 0.25, 0.8062], ["S", "4c", 0.2266, 0.25, 0.8497], ["S", "4c", 0.2664, 0.25, 0.3178], ["S", "4c", 0.4946, 0.25, 0.0161], ["S", "8d", 0.0554, 0.5644, 0.1851]], "relaxed_in": "r²SCAN+rVV10", "starting_structure": "a measured one from the Crystallography Open Database"}, "values": {"sites": {"Ba1": {"Vzz_1e21_V_per_m2": -4.5, "asymmetry": 0.12, "isotope": "137Ba", "quadrupole_coupling_size_MHz": 25.7, "highest_NQR_line_MHz": 12.9}, "Ba2": {"Vzz_1e21_V_per_m2": -7.08, "asymmetry": 0.34, "isotope": "137Ba", "quadrupole_coupling_size_MHz": 40.4, "highest_NQR_line_MHz": 20.6}, "Si": {"Vzz_1e21_V_per_m2": -0.5, "asymmetry": 0.94}, "S1": {"Vzz_1e21_V_per_m2": 9.08, "asymmetry": 0.06, "Vzz_axis": "towards a neighbouring Si", "isotope": "33S", "quadrupole_coupling_size_MHz": 15.2, "highest_NQR_line_MHz": 7.62}, "S2": {"Vzz_1e21_V_per_m2": -2.01, "asymmetry": 0.91, "Vzz_axis": "at 32° to its shortest bond (to Ba)", "isotope": "33S", "quadrupole_coupling_size_MHz": 3.38, "highest_NQR_line_MHz": 1.91}, "S3": {"Vzz_1e21_V_per_m2": 9.08, "asymmetry": 0.15, "Vzz_axis": "towards a neighbouring Si", "isotope": "33S", "quadrupole_coupling_size_MHz": 15.2, "highest_NQR_line_MHz": 7.65}, "S4": {"Vzz_1e21_V_per_m2": 9.22, "asymmetry": 0.05, "Vzz_axis": "towards a neighbouring Si", "isotope": "33S", "quadrupole_coupling_size_MHz": 15.5, "highest_NQR_line_MHz": 7.74}}}, "ground_state": {"method": "r²SCAN+rVV10", "program": "dft", "energy_above_hull_meV_per_atom": 0, "magnetic_order": "none"}, "notes_on_the_results": {"notes": ["By Löwdin's projections, S1's p orbital along the axis of Vzz holds 1.38 electrons, and the two across it 1.67 each on average; S3's p orbital along the axis of Vzz holds 1.37 electrons, and the two across it 1.66 each on average; S4's p orbital along the axis of Vzz holds 1.37 electrons, and the two across it 1.68 each on average. These counts move charge from anions to cations, so they compare only between sites with like neighbours, and to about 0.03 electron. In our tests such counts followed large changes of a gradient, but not always those of about 10%.", "Where the asymmetry is near 1, Vzz's sign and axis say little."]}, "run_times": {"this_property": ["r²SCAN+rVV10 single point with electric field gradients (36 atoms, 54 k-points): 18 s on 16 vCPUs (AMD EPYC).", "r²SCAN+rVV10 single point (36 atoms, 54 k-points): 34 s on 16 vCPUs (AMD EPYC).", "Together these used 14 vCPU-minutes."]}}